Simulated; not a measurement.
{"title": "The resistivity that dilute O adds to TiSi", "method": "Plane-wave PAW DFT in our DFT code, at 570 eV with a Fermi–Dirac smearing of 0.1 eV. In a small cell of 64 sites, r²SCAN relaxed each defect from one or more shaken starts with no symmetry, and the lowest end was searched for lower electronic and magnetic states in each functional but LAK, which is run without spin, and only where r²SCAN finds no moment. A moment that gains under 0.01 eV is dropped. That form, and up to two within 0.2 eV of it, were then relaxed with their symmetry held in a large cell of 192 sites at the crystal's own lattice, which chose between them. The resistivity is that of a lone defect in the infinite metal, to all orders in the large cell's self-consistent potential (on 3×3×3 k-points), and is averaged over its equivalent sites and orientations. One at.% is one defect for each 100 of the crystal's atoms. PBEsol, RPBE and LAK take the same structure, scaled to their own volume of the crystal. It's the cold, dilute limit, with no phonons, clusters or Kondo effect, and with no spin–orbit coupling unless that is named.", "our tests": "In our r²SCAN tests on about ten symmetric defects in six good metals, a denser mesh or a smearing of 0.04 eV changed the resistivity by at most 2%, and a cell of half the size by at most 4% (or 5% for one very weak scatterer). On 28 impurities' places, about twice as many fresh starts of the same kinds found nothing lower by more than about 0.01 eV, but other kinds of start often did. The functionals' spread is no bound on the error. Every guest between the sites also had a separate search, which began with it in a host atom's place. That found a lower form for about one in twelve, all in compounds, and their records give that form or tell of it. About half of all the guests between the sites also had a wider search in VASP, which led to a form lower than ours for about 4% of them, so some of the rest probably have one too. Where H, B, C, N, O, F, P, S, Cl or Ar stands for a host atom, it was also searched from farther off that site. That found a lower form or pair at about one site in five, as their records say. Other guests had that search only in a few roomy hosts. About 600 of the searched sites also had a wider search in VASP, which led to a still lower form or pair at about 4% of them, so some of the rest probably have one too.", "lab check": "This method passed its lab check on elemental metals. The main method differed from the measured residual resistivities of 67 solutes and vacancies, in 12 elemental metals, by 30% on average, where our limit for passing is 35%. The 6 vacancies were off by a factor of 1.6 on average (5 too high), and the 12 solutes in cobalt by a factor of 1.6 on average (11 too low). The worst was a magnetic solute, too low by a factor of 4.9 in r²SCAN, but within a quarter in three other functionals. The main method differed from 6 less certain values, among them Ru's only two, by a factor of 2.3 on average. We found no measurement for Rh, Ir or a compound.", "host": {"formula": "TiSi", "structure": "FeB type", "space group": "Pnma (62)", "a, b and c in r²SCAN, Å": [6.508, 3.631, 4.991]}, "defects": [{"defect": "O between the sites", "the added resistivity in the dilute limit, in µΩ·cm per at.%, as a mean over directions": {"r²SCAN": 44.8, "PBEsol": 43.5, "RPBE": 43.5, "LAK": 43.9}, "the methods' range, as % of their mean": 3, "that resistivity along each axis, in r²SCAN": {"a": 45.9, "b": 41.6, "c": 47.0}, "that resistivity from the small cell, in r²SCAN": {"relaxed": 44.0}, "the relaxed defect, in r²SCAN": {"nearest atoms' distances from it, Å (and those of their sites in the perfect crystal)": ["1 Si at 1.69 (1.49)", "1 Ti at 1.98 (1.91)", "1 Ti at 1.99 (1.88)", "1 Ti at 2.03 (1.97)"], "largest move of a host atom, Å": 0.2, "swelling of the crystal at a fixed number of sites, Å³, from the stress": 10.5, "Bader charge, e": -1.58, "host atoms' median Bader charges, e": {"Ti": 1.26, "Si": -1.26}}, "search": {"starts": 7, "of which ended in this form": 2, "next lowest ends, in r²SCAN": [{"eV higher, in the large cell": 0.07, "nearest atoms": {"Ti": 4, "Si": 2}, "shortest distance, Å": 1.97}, {"eV higher, in the large cell": 0.19, "nearest atoms": {"Si": 1, "Ti": 3}, "shortest distance, Å": 1.68}, {"eV higher, in the small cell": 0.52, "nearest atoms": {"Si": 2, "Ti": 3}, "shortest distance, Å": 1.73}]}, "doubts": ["Some of these results are doubtful; see the notes after them."], "notes_on_the_results": {"doubts": ["Defects add very much in this crystal, as they do in semimetals. The value is only the slope at vanishing concentration, with the pure, cold crystal's Fermi level. A whole at.% would shift and blur the bands, and may add far less, as it may at room temperature."]}}, {"defect": "O bound to a vacancy on the Ti site", "the added resistivity in the dilute limit, in µΩ·cm per at.%, as a mean over directions": {"r²SCAN": 117.0, "PBEsol": 108.0, "RPBE": 112.0, "LAK": 119.0}, "the methods' range, as % of their mean": 10, "that resistivity along each axis, in r²SCAN": {"a": 121.0, "b": 112.0, "c": 117.0}, "that resistivity from the small cell, in r²SCAN": {"relaxed": 118.0, "with the host's atoms left on their sites": 125.0}, "the relaxed defect, in r²SCAN": {"nearest atoms' distances from it, Å (and those of their sites in the perfect crystal)": ["1 Si at 1.76 (1.84)", "1 Ti at 2.04 (2.05)", "1 Ti at 2.08 (2.08)"], "largest move of a host atom, Å": 0.23, "distance from the site's middle, Å": 1.65, "swelling of the crystal at a fixed number of sites, Å³, from the stress": 2.0, "Bader charge, e": -1.49, "host atoms' median Bader charges, e": {"Ti": 1.26, "Si": -1.26}}, "search": {"starts": 7, "of which ended in this form": 2, "next lowest ends, in r²SCAN": [{"eV higher, in the small cell": 0.22, "nearest atoms": {"Si": 1, "Ti": 2}, "shortest distance, Å": 1.75}, {"eV higher, in the small cell": 0.39, "nearest atoms": {"Si": 1, "Ti": 2}, "shortest distance, Å": 1.67}, {"eV higher, in the small cell": 0.52, "nearest atoms": {"Si": 1, "Ti": 2}, "shortest distance, Å": 1.73}]}, "doubts": ["Some of these results are doubtful; see the notes after them."], "notes_on_the_results": {"doubts": ["Defects add very much in this crystal, as they do in semimetals. The value is only the slope at vanishing concentration, with the pure, cold crystal's Fermi level. A whole at.% would shift and blur the bands, and may add far less, as it may at room temperature."]}}, {"defect": "O bound to a vacancy on the Si site", "the added resistivity in the dilute limit, in µΩ·cm per at.%, as a mean over directions": {"r²SCAN": 34.3, "PBEsol": 33.8, "RPBE": 34.3, "LAK": 35.4}, "the methods' range, as % of their mean": 5, "that resistivity along each axis, in r²SCAN": {"a": 36.5, "b": 32.9, "c": 33.4}, "that resistivity from the small cell, in r²SCAN": {"relaxed": 34.5, "with the host's atoms left on their sites": 29.2}, "the relaxed defect, in r²SCAN": {"nearest atoms' distances from it, Å (and those of their sites in the perfect crystal)": ["1 Ti at 1.89 (1.75)", "2 Ti at 2.22 (2.47)", "2 Ti at 2.32 (2.58)"], "largest move of a host atom, Å": 0.25, "distance from the site's middle, Å": 0.81, "swelling of the crystal at a fixed number of sites, Å³, from the stress": -4.3, "Bader charge, e": -1.34, "host atoms' median Bader charges, e": {"Ti": 1.26, "Si": -1.26}}, "search": {"starts": 7, "of which ended in this form": 7}, "doubts": ["Some of these results are doubtful; see the notes after them."], "notes_on_the_results": {"doubts": ["Defects add very much in this crystal, as they do in semimetals. The value is only the slope at vanishing concentration, with the pure, cold crystal's Fermi level. A whole at.% would shift and blur the bands, and may add far less, as it may at room temperature."]}}], "where it sits": {"about": "Each place's energy over the lowest one's, in eV, with any host atom that it replaces returned to the crystal. Vibrations are left out, and this doesn't say how much dissolves. The energies depend on the host's chemical potentials, and are given at the two outer bounds, where one of its own point defects costs nothing. A compound that forms a second phase first can stop an eV or more short of either. A functional is left out if those defects lack it, or if in it they would form by themselves. A place that is lowest at both bounds is lowest at any composition, and otherwise these don't settle it.", "at the bound that is rich in Ti": {"between the sites": {"r²SCAN": 2.52, "PBEsol": 2.49, "RPBE": 2.43}, "bound to a vacancy on the Ti site": {"r²SCAN": 5.56, "PBEsol": 5.51, "RPBE": 5.19}, "bound to a vacancy on the Si site": {"r²SCAN": 0.0, "PBEsol": 0.0, "RPBE": 0.0}}, "at the bound that is rich in Si": {"between the sites": {"r²SCAN": 0.48, "PBEsol": 0.31, "RPBE": 0.44}, "bound to a vacancy on the Ti site": {"r²SCAN": 0.0, "PBEsol": 0.0, "RPBE": 0.0}, "bound to a vacancy on the Si site": {"r²SCAN": 1.46, "PBEsol": 1.16, "RPBE": 1.21}}, "halfway between those": {"between the sites": {"r²SCAN": 0.77, "PBEsol": 0.82, "RPBE": 0.83}, "bound to a vacancy on the Ti site": {"r²SCAN": 2.05, "PBEsol": 2.18, "RPBE": 1.99}, "bound to a vacancy on the Si site": {"r²SCAN": 0.0, "PBEsol": 0.0, "RPBE": 0.0}}}, "series": ["The resistivity of O between the sites in conductors for wiring (those whose own defects typically add over 60 µΩ·cm per at.%)", "The resistivity of foreign atoms between the sites of TiSi", "The resistivity of O in place of an atom in conductors for wiring (those whose own defects typically add over 60 µΩ·cm per at.%)", "The resistivity of foreign atoms on the Ti site of TiSi", "The resistivity of foreign atoms on the Si site of TiSi"], "structures, in r²SCAN": {"crystal": {"primitive vectors, Å": [[0.0, 3.6313, 0.0], [0.0, 0.0, 4.9906], [6.5078, 0.0, 0.0]], "atoms, Å": ["Ti 4.3989 0.9078 1.8552", "Ti 2.1089 2.7234 3.1354", "Ti 5.3628 2.7234 4.3505", "Ti 1.145 0.9078 0.6401", "Si 3.5399 0.9078 4.2686", "Si 2.9679 2.7234 0.722", "Si 6.2218 2.7234 1.7733", "Si 0.286 0.9078 3.2173"], "supercell, in primitive vectors": [[-3, 2, 0], [3, 2, 0], [0, -2, -2]]}, "O between the sites": {"place in the crystal, Å": [2.668, 1.62, 1.676], "nearest atoms, from there": ["O 0 0 0", "Si 0.354 1.244 -1.081", "Ti -0.614 1.114 1.513", "Ti 1.818 -0.787 0.218", "Ti -1.591 -0.73 -1.033", "Si 0.908 -0.732 -2.489", "Si 0.304 -2.576 -0.967", "Si 0.89 -0.739 2.661", "Si -2.452 -0.738 1.568", "Ti -0.584 -2.587 1.489", "Si -2.97 1.117 0.108", "Ti 1.754 2.983 0.153", "Ti -1.524 2.952 -1.046", "Ti 2.671 1.113 -2.311", "Si 3.543 1.107 0.108", "Ti -0.546 1.107 -3.512", "Si -2.971 -2.546 0.107", "Ti 2.7 1.096 2.676", "Si 0.879 2.918 2.579", "Si 0.9 3.01 -2.481", "Si -2.407 2.943 1.538", "Si 0.305 1.11 4.056", "Si -2.389 -0.713 -3.467", "Ti -1.513 -0.719 3.957", "Ti 2.705 -2.537 -2.298", "Ti -0.567 -2.535 -3.533", "Si 3.604 -2.569 0.102"]}, "O bound to a vacancy on the Ti site": {"place in the crystal, Å": [4.399, 0.908, 1.855], "nearest atoms, from there": ["O -1.606 0.377 -0.002", "Si -1.225 1.723 -1.074", "Si 1.698 1.763 -0.069", "Si 1.718 -1.757 -0.07", "Si -1.317 -1.849 -1.216", "Si -0.775 0.015 2.504", "Si 2.358 0.008 1.365", "Si -0.786 -0.027 -2.68", "Ti -2.258 -1.675 1.232", "Ti -2.339 1.761 1.31", "Ti 0.973 -1.827 2.518", "Ti 0.97 1.831 -2.52", "Ti 0.983 1.839 2.534", "Ti 0.983 -1.851 -2.531", "Ti 3.252 0.002 -1.21", "Ti -3.27 0.009 -1.186", "Ti 0.01 -3.644 -0.016", "Ti 0.011 3.67 -0.014", "Si 2.395 -0.003 -3.628", "Si -0.877 -3.594 2.386", "Si -0.867 3.61 2.397", "Si -4.234 -0.004 1.411", "Si -1.428 -1.803 3.877", "Si -1.425 1.816 3.893", "Si 2.394 -3.607 1.329", "Si 2.396 3.613 1.326", "Si -0.861 3.637 -2.582"]}, "O bound to a vacancy on the Si site": {"place in the crystal, Å": [3.54, 0.908, 4.269], "nearest atoms, from there": ["O 0.211 0 -0.783", "Ti 1.669 1.627 0.012", "Ti 1.669 -1.627 0.012", "Ti -1.28 1.617 -1.097", "Ti -1.28 -1.617 -1.097", "Si -0.581 -1.741 1.453", "Si -0.581 1.741 1.453", "Ti 0.932 0 -2.529", "Ti 0.832 0 2.643", "Ti -2.445 0 1.411", "Si -3.242 0 -1.016", "Si 3.326 0 -1.102", "Si -0.019 3.576 0.019", "Si -0.019 -3.576 0.019", "Si 2.646 -1.808 2.453", "Si 2.646 1.808 2.453", "Si -0.561 1.806 -3.571", "Si -0.561 -1.806 -3.571", "Si 2.704 1.814 -2.527", "Si 2.704 -1.814 -2.527", "Ti 4.085 0 1.335", "Ti -2.389 0 -3.644", "Ti 0.857 3.612 -2.419", "Ti 0.857 -3.612 -2.419"]}}, "run_times": ["r²SCAN relaxation of the perfect crystal in our DFT code (8 atoms): 20 s on 8 vCPUs (AMD EPYC).", "r²SCAN relaxations from several starts, without symmetry, in our DFT code, 3 runs (64 to 65 atoms): 1,340 to 1,650 s each on 16 vCPUs (AMD EPYC).", "r²SCAN relaxation in our DFT code, in which at least one calculation stopped for want of memory, 2 runs: 681 to 2,342 s each on 16 vCPUs (Intel Xeon, Intel Xeon 6975P-C).", "r²SCAN relaxation in our DFT code, 2 runs (192 to 193 atoms): 21 to 28 s each on one H100.", "r²SCAN relaxation in our DFT code, 3 runs (192 to 193 atoms): 382 to 1,804 s each on 16 vCPUs (AMD EPYC, Intel Xeon, Intel Xeon 6975P-C).", "r²SCAN search for lower electronic states in our DFT code, 3 runs (64 to 65 atoms): 438 to 1,594 s each on 16 vCPUs (AMD EPYC, Intel Xeon, Intel Xeon 6975P-C).", "PBEsol stresses of the perfect crystal, for its volume, in our DFT code (8 atoms): 35 s on 8 vCPUs (AMD EPYC).", "PBEsol search for lower electronic states in our DFT code, 3 runs (64 to 65 atoms): 227 to 637 s each on 16 vCPUs (Intel Xeon, Intel Xeon 6975P-C, Intel Xeon Platinum 8375C).", "RPBE stresses of the perfect crystal, for its volume, in our DFT code (8 atoms): 35 s on 8 vCPUs (AMD EPYC).", "RPBE search for lower electronic states in our DFT code, 3 runs (64 to 65 atoms): 294 to 361 s each on 16 vCPUs (AMD EPYC, Intel Xeon 6975P-C).", "r²SCAN residual resistivity in our DFT code, 8 runs (64 to 193 atoms): 189 to 1,271 s each on 16 vCPUs (AMD EPYC, AMD EPYC 9755, Intel Xeon 6975P-C).", "PBEsol residual resistivity in our DFT code, 3 runs (192 to 193 atoms): 453 to 1,194 s each on 16 vCPUs (Intel Xeon, Intel Xeon 6975P-C).", "RPBE residual resistivity in our DFT code, 3 runs (192 to 193 atoms): 811 to 1,726 s each on 16 vCPUs (Intel Xeon, Intel Xeon Platinum 8488C).", "LAK stresses of the perfect crystal, for its volume, in our DFT code (8 atoms): 43 s on 8 vCPUs (AMD EPYC).", "LAK residual resistivity in our DFT code, in which at least one calculation stopped for want of memory: 555 s on 16 vCPUs (Intel Xeon 6975P-C).", "LAK residual resistivity in our DFT code (193 atoms): 43 s on one H100.", "r²SCAN single point on the perfect supercell in our DFT code, 2 runs (64 to 192 atoms): 17 to 35 s each on 16 vCPUs (AMD EPYC).", "PBEsol single point on the perfect supercell in our DFT code (192 atoms): 50 s on 16 vCPUs (AMD EPYC).", "RPBE single point on the perfect supercell in our DFT code (192 atoms): 30 s on 16 vCPUs (AMD EPYC).", "r²SCAN stresses of the perfect crystal, for its volume, in our DFT code (8 atoms): 40 s on 8 vCPUs (AMD EPYC).", "LAK residual resistivity in our DFT code, 2 runs (192 atoms): 529 to 1,172 s each on 16 vCPUs (Intel Xeon 6975P-C)."]}